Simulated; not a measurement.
{"material": "amorphous SiO₂/largely crystalline HfO₂ with an oxide layer of 75% Pb and 25% Ce", "family": "dipole layers between amorphous silica and largely crystalline hafnia", "design": {"dopant": "Pb", "codopant": "Ce", "share": 25}, "added_cations_1e14_per_cm2": {"Ce": 1.81, "Pb": 5.44}, "method": "Learned potentials made this structure. NEP89 quenched the two films, and PET-MAD relaxed them, and then, with every mass set to 25 u, melted the middle of the stack at 5000 K, held it at 3200 K for 4.5 ps, cooled it to 1400 K in 9 ps and then to 100 K, and relaxed it. r²SCAN at 500 eV (PAW, Γ point, dipole correction) then relaxed it for up to 12 steps, towards 0.12 eV/Å. Atoms tagged 0 stayed where the potentials put them, and those tagged 2 moved as one body. The undoped stacks' and crystalline oxides' values were calculated beforehand in the DFT code, with the same PAW files. A threshold shift is the vacuum step of a blank, which is the same stack with a layer of HfO₂, less this stack's.", "check_against_measurements": "This method missed its check: for six elements, differences between mean shifts were 0.32 V off, where 0.25 was allowed and predicting no change gives 0.44. That supports a large change's direction, and not its size. The other quantities are unchecked. No measured shift was compared for Ce. No measured shift was compared for Pb.", "limits": "There is no silicon channel, gate metal or fixed charge, and the layer was put at the interface by hand. The potentials have no explicit long-range electrostatics. PET-MAD's energies favour large dipoles more than r²SCAN's do, so it probably exaggerates differences between layers. The slab's free faces can set its gap. The melt's height is fixed by an assumed volume for each oxide, which the added thickness mostly repeats.", "note": "This is one small glass. Its step scatters from glass to glass by 0.6 to 1.2 V, depending on the layer, so only the mean of many is a prediction. A state's shares are as the DFT code divides it among the atoms, and another division would give other shares.", "zero_of_the_shifts": "The blank only adds HfO₂ to HfO₂, which should shift nothing, yet its vacuum step lies 0.26 ± 0.05 V from that of the stack with no layer, for an unknown cause. So the zero of these shifts is unsure by about that much, and those from the blank were mostly more negative than the measured ones.", "threshold_shift_of_all_cells_V": {"mean": -0.707, "standard_error": 0.065, "cells": 122, "mean_from_the_stack_with_no_layer": -0.448}, "r2SCAN": {"vacuum_step_hafnia_less_silica_eV": 0.142, "slab_gap_eV": 1.721, "highest_filled_state_shares": {"O": 0.88, "Si": 0.0, "Hf": 0.04, "Pb": 0.07, "Ce": 0.01}, "lowest_empty_state_shares": {"O": 0.04, "Si": 0.0, "Hf": 0.0, "Pb": 0.0, "Ce": 0.95}, "threshold_shift_V": -1.919, "largest_force_left_eV_per_angstrom": 0.082, "dopants": {"Ce": {"effective_coordination_number": 4.74, "oxygen_bond_angstrom": 2.216, "share_of_its_oxygens_on_Si": 0.27, "share_of_its_oxygens_on_Hf": 0.73}, "Pb": {"effective_coordination_number": 3.2, "oxygen_bond_angstrom": 2.326, "share_of_its_oxygens_on_Si": 0.55, "share_of_its_oxygens_on_Hf": 0.65}}, "Si_O_Si_bridges": 42, "oxygens_on_one_Si": 12, "O_O_bonds": 0}, "structure_from_the_learned_potentials": {"cell_angstrom": [10.5, 10.5, 30.0], "elements": "O O Si O Si Si Si O O O O Si O O O O O O O Si O Si O Si O Si Si O O Si O Si O O O O O Si O O Si O Si Si O O Si O O O O Si Si O O O Si O Si O O O O O O O O Si O Si Si O O O O O Hf O O Hf Hf Hf O O Hf O O O O O Hf O O Hf Hf Hf Hf O O O O O Hf O Hf O O O Hf O O O O O O O Hf Hf Hf Hf Hf O Hf Hf O O O O O O Hf O O Hf O O O Hf O O Hf O O O O O Pb O O O O Pb Pb Pb O Pb O Ce O Ce O Pb", "tags": "101011100100100101101010100100100100001110111010000001001110011101100010112121111111211222211212121111211221211222221111112121111111211112211111111111111111111111", "positions_angstrom": [[3.507, 1.353, 10.075], [4.858, 1.587, 7.68], [4.866, 6.718, 9.562], [4.294, 5.002, 6.758], [9.048, 4.145, 12.211], [3.958, 0.657, 11.49], [8.238, 0.349, 14.367], [9.667, 4.363, 6.163], [8.791, 8.791, 8.306], [10.196, 3.669, 13.309], [9.619, 6.216, 7.826], [8.195, 3.984, 6.784], [3.894, 5.783, 10.487], [8.882, 0.385, 5.212], [7.023, 5.058, 6.427], [9.37, 3.343, 10.795], [2.601, 3.229, 5.947], [2.864, 4.467, 12.629], [7.143, 2.1, 10.405], [2.325, 1.642, 6.048], [7.01, 10.228, 15.247], [7.65, 1.052, 6.057], [9.207, 9.567, 14.165], [9.894, 7.629, 8.562], [4.257, 9.579, 11.246], [5.708, 5.776, 7.015], [1.197, 8.036, 6.287], [9.288, 5.717, 11.896], [0.794, 8.129, 7.884], [0.125, 5.529, 6.732], [5.797, 7.581, 10.544], [8.999, 10.402, 8.312], [2.305, 1.253, 7.651], [1.293, 6.012, 11.086], [0.942, 1.291, 5.305], [7.701, 0.554, 7.609], [5.988, 5.991, 8.603], [3.509, 1.893, 8.557], [6.828, 9.94, 10.997], [0.013, 7.837, 12.669], [2.768, 5.811, 11.713], [0.524, 9.231, 5.434], [5.715, 8.845, 11.541], [0.086, 9.345, 13.305], [7.568, 3.97, 12.729], [8.339, 3.732, 8.38], [10.324, 4.315, 14.871], [3.242, 3.494, 8.567], [4.696, 9.592, 7.123], [5.389, 7.23, 6.354], [7.774, 2.646, 6.004], [4.857, 0.524, 6.422], [4.173, 8.086, 7.031], [5.735, 8.489, 13.087], [3.883, 7.493, 8.525], [3.593, 0.827, 5.439], [8.516, 2.579, 9.633], [3.114, 6.948, 12.788], [10.42, 6.782, 11.48], [1.544, 5.079, 7.392], [6.196, 0.616, 5.524], [5.352, 1.366, 12.009], [0.113, 10.448, 12.151], [9.943, 7.531, 10.143], [0.556, 6.672, 5.666], [9.235, 1.08, 9.48], [0.152, 3.229, 16.061], [10.387, 0.167, 5.791], [2.803, 8.039, 6.17], [2.924, 4.26, 7.162], [6.889, 0.96, 11.563], [10.269, 0.291, 7.402], [5.062, 2.895, 21.671], [8.621, 1.152, 21.989], [6.17, 4.6, 22.965], [6.5, 2.862, 16.679], [1.895, 6.346, 23.942], [5.146, 6.346, 21.462], [0.984, 5.445, 14.836], [1.629, 6.393, 20.141], [3.462, 4.599, 18.015], [4.626, 9.761, 19.136], [5.286, 3.995, 18.777], [8.579, 8.051, 21.959], [9.58, 1.097, 23.72], [3.034, 7.127, 15.422], [10.073, 6.46, 19.282], [6.168, 1.099, 22.972], [8.366, 2.847, 24.066], [3.224, 8.098, 23.903], [7.058, 6.352, 22.347], [7.364, 2.599, 20.31], [3.088, 4.677, 20.139], [1.895, 9.843, 23.945], [4.137, 8.044, 22.079], [7.058, 2.848, 22.347], [1.625, 3.033, 20.268], [8.364, 6.342, 24.062], [7.654, 6.293, 20.236], [3.164, 3.926, 16.022], [8.281, 4.397, 18.193], [2.649, 6.387, 22.07], [9.582, 4.598, 23.707], [5.185, 5.182, 14.052], [6.171, 2.193, 18.689], [3.22, 1.095, 23.893], [0.143, 2.84, 23.003], [5.858, 8.28, 18.496], [7.058, 9.849, 22.35], [8.548, 4.54, 21.934], [0.618, 4.771, 20.78], [8.364, 9.843, 24.072], [0.142, 6.345, 23.006], [0.142, 9.843, 23.015], [6.168, 8.099, 22.974], [0.855, 4.593, 24.779], [4.151, 4.638, 22.075], [4.074, 1.156, 21.924], [8.478, 3.0, 16.635], [9.196, 4.763, 19.966], [3.242, 5.346, 14.562], [10.14, 2.718, 19.815], [9.58, 8.098, 23.715], [9.212, 8.271, 19.943], [3.222, 4.599, 23.891], [0.663, 8.095, 20.716], [2.239, 2.928, 18.364], [2.694, 9.728, 22.111], [2.771, 10.005, 18.502], [10.312, 10.165, 19.653], [7.048, 9.121, 17.082], [5.088, 9.773, 21.328], [0.855, 1.098, 24.789], [8.915, 1.089, 19.931], [4.082, 9.931, 15.5], [2.071, 6.101, 18.178], [4.783, 1.202, 19.796], [1.894, 2.844, 23.94], [0.854, 8.092, 24.787], [7.716, 9.877, 20.385], [1.754, 9.747, 20.2], [8.812, 4.705, 15.333], [8.787, 1.592, 15.192], [2.66, 3.011, 22.101], [2.197, 1.144, 20.697], [5.749, 0.282, 17.649], [7.153, 6.47, 14.205], [1.308, 9.317, 14.352], [4.727, 5.946, 17.212], [6.998, 7.292, 16.285], [8.19, 1.509, 18.103], [1.031, 1.818, 11.731], [5.452, 4.069, 12.101], [5.348, 1.325, 15.352], [7.762, 0.969, 12.905], [1.933, 1.924, 16.424], [8.661, 8.699, 18.051], [6.459, 6.004, 18.159], [2.89, 0.802, 12.65], [3.448, 8.855, 14.019], [3.287, 8.154, 20.158], [1.028, 7.252, 16.451]]}, "structure_after_r2SCAN": {"cell_angstrom": [10.5, 10.5, 30.0], "elements": "O O Si O Si Si Si O O O O Si O O O O O O O Si O Si O Si O Si Si O O Si O Si O O O O O Si O O Si O Si Si O O Si O O O O Si Si O O O Si O Si O O O O O O O O Si O Si Si O O O O O Hf O O Hf Hf Hf O O Hf O O O O O Hf O O Hf Hf Hf Hf O O O O O Hf O Hf O O O Hf O O O O O O O Hf Hf Hf Hf Hf O Hf Hf O O O O O O Hf O O Hf O O O Hf O O Hf O O O O O Pb O O O O Pb Pb Pb O Pb O Ce O Ce O Pb", "tags": "101011100100100101101010100100100100001110111010000001001110011101100010112121111111211222211212121111211221211222221111112121111111211112211111111111111111111111", "positions_angstrom": [[3.496, 1.38, 10.07], [4.858, 1.587, 7.68], [4.881, 6.733, 9.561], [4.294, 5.002, 6.758], [9.136, 4.213, 12.166], [4.007, 0.708, 11.466], [8.307, 0.635, 14.153], [9.667, 4.363, 6.163], [8.791, 8.791, 8.306], [10.368, 3.805, 13.199], [9.619, 6.216, 7.826], [8.195, 3.984, 6.784], [3.936, 5.809, 10.499], [8.882, 0.385, 5.212], [7.023, 5.058, 6.427], [9.426, 3.36, 10.761], [2.601, 3.229, 5.947], [3.061, 4.595, 12.714], [7.12, 2.182, 10.261], [2.325, 1.642, 6.048], [7.014, 10.573, 14.961], [7.65, 1.052, 6.057], [9.297, 9.86, 14.069], [9.894, 7.629, 8.562], [4.279, 9.633, 11.189], [5.708, 5.776, 7.015], [1.197, 8.036, 6.287], [9.35, 5.782, 11.815], [0.794, 8.129, 7.884], [0.125, 5.529, 6.732], [5.826, 7.632, 10.491], [8.999, 10.402, 8.312], [2.305, 1.253, 7.651], [1.384, 6.111, 11.192], [0.942, 1.291, 5.305], [7.701, 0.554, 7.609], [5.988, 5.991, 8.603], [3.509, 1.893, 8.557], [6.846, 10.004, 10.812], [-0.022, 7.96, 12.669], [2.875, 5.913, 11.791], [0.524, 9.231, 5.434], [5.759, 8.929, 11.441], [0.153, 9.504, 13.22], [7.669, 4.026, 12.699], [8.339, 3.732, 8.38], [10.51, 4.543, 14.726], [3.242, 3.494, 8.567], [4.696, 9.592, 7.123], [5.389, 7.23, 6.354], [7.774, 2.646, 6.004], [4.857, 0.524, 6.422], [4.173, 8.086, 7.031], [5.864, 8.648, 12.992], [3.883, 7.493, 8.525], [3.593, 0.827, 5.439], [8.553, 2.604, 9.611], [3.284, 7.118, 12.755], [10.491, 6.87, 11.499], [1.544, 5.079, 7.392], [6.196, 0.616, 5.524], [5.425, 1.375, 11.932], [0.296, 10.53, 12.002], [10.039, 7.585, 10.132], [0.556, 6.672, 5.666], [9.242, 1.09, 9.47], [0.193, 3.459, 15.938], [10.387, 0.167, 5.791], [2.803, 8.039, 6.17], [2.924, 4.26, 7.162], [6.933, 1.017, 11.392], [10.269, 0.291, 7.402], [5.111, 3.354, 21.344], [8.656, 1.609, 21.663], [6.206, 5.063, 22.633], [6.492, 3.24, 16.391], [1.932, 6.81, 23.61], [5.195, 6.806, 21.117], [1.194, 5.638, 14.697], [1.686, 6.843, 19.809], [3.464, 4.873, 17.778], [4.61, 10.176, 18.839], [5.333, 4.448, 18.535], [8.604, 8.525, 21.627], [9.617, 1.561, 23.388], [3.066, 7.476, 15.319], [10.132, 6.902, 18.862], [6.205, 1.563, 22.641], [8.403, 3.311, 23.735], [3.261, 8.561, 23.572], [7.094, 6.816, 22.015], [7.371, 3.014, 19.992], [3.111, 5.097, 19.859], [1.932, 10.307, 23.614], [4.174, 8.5, 21.761], [7.095, 3.312, 22.016], [1.583, 3.478, 20.047], [8.401, 6.805, 23.73], [7.726, 6.79, 19.879], [3.246, 4.002, 15.845], [8.24, 4.847, 17.857], [2.697, 6.848, 21.741], [9.618, 5.061, 23.375], [5.411, 5.484, 13.89], [6.184, 2.602, 18.41], [3.257, 1.559, 23.561], [0.18, 3.303, 22.672], [5.734, 8.605, 18.114], [7.095, 10.313, 22.018], [8.573, 5.008, 21.589], [0.622, 5.269, 20.482], [8.4, 10.307, 23.741], [0.179, 6.809, 22.674], [0.179, 10.307, 22.683], [6.204, 8.563, 22.642], [0.892, 5.056, 24.448], [4.197, 5.099, 21.755], [4.131, 1.626, 21.629], [8.484, 3.368, 16.338], [9.228, 5.24, 19.616], [3.537, 5.628, 14.643], [10.117, 3.201, 19.515], [9.617, 8.561, 23.384], [9.21, 8.664, 19.602], [3.259, 5.063, 23.56], [0.658, 8.51, 20.393], [2.239, 3.268, 18.172], [2.748, 10.173, 21.788], [2.759, 10.535, 18.238], [10.303, 10.573, 19.303], [6.968, 9.485, 16.765], [5.127, 10.224, 20.993], [0.891, 1.561, 24.457], [8.954, 1.518, 19.617], [4.242, 10.286, 15.362], [2.162, 6.435, 17.866], [4.725, 1.655, 19.479], [1.931, 3.308, 23.608], [0.89, 8.556, 24.455], [7.712, 10.342, 20.053], [1.722, 10.201, 19.923], [9.005, 5.057, 15.085], [8.784, 1.943, 14.91], [2.733, 3.454, 21.793], [2.017, 1.583, 20.488], [5.823, 0.673, 17.425], [7.32, 6.792, 13.925], [1.362, 9.472, 14.275], [4.714, 6.009, 16.587], [6.973, 7.6, 15.99], [8.222, 1.947, 17.808], [1.139, 1.976, 11.734], [5.536, 4.174, 12.095], [5.344, 1.733, 15.03], [7.94, 1.097, 12.616], [1.956, 2.061, 16.344], [8.574, 9.108, 17.73], [6.43, 6.363, 17.777], [2.99, 0.903, 12.658], [3.529, 9.087, 13.96], [3.291, 8.61, 19.826], [0.962, 7.498, 16.156]]}, "run_times": ["melt and quench of 2 cells with the learned potential PET-MAD, 64 runs (162 atoms): 2,190 to 7,304 s each on 4 vCPUs (AMD EPYC, Intel Xeon).", "r²SCAN relaxation, 128 runs (162 atoms): 320 to 14,587 s each on 16 vCPUs (AMD EPYC, Intel Xeon).", "HSE06 single point, 3 runs (162 atoms): 591 to 923 s each on 16 vCPUs (AMD EPYC)."]}